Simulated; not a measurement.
{"formula": "Ba2Sr4As3O2", "space_group": "I4/mmm", "property": "plasma frequency and Fermi velocity", "method": {"name": "r²SCAN+rVV10", "program": "The DFT code and BoltzTraP2 26.3.1", "known_error": "In our tests on 28 metals, its plasma frequencies missed the measured ones by 13% in the median and were mostly too high, most of all in the magnets Fe and FeSn, at 1.7 and 2.6 times the measured."}, "notes": ["BoltzTraP2 interpolated the bands from 456 irreducible k-points. The sums over the Fermi surface are at 300 K, without spin–orbit coupling. The plasma frequency is Drude's, unscreened. All electrons are taken to have one mean free path λ, which isn't calculated. Correlations that make electrons heavier are left out."], "structure": {"cell": {"a": 4.934, "c": 25.419}, "sites": [["Ba", "4e", 0, 0, 0.304], ["Sr", "8g", 0, 0.5, 0.0801], ["As", "2a", 0, 0, 0], ["As", "4e", 0, 0, 0.1681], ["O", "4e", 0, 0, 0.4029]], "relaxed_in": "r²SCAN+rVV10", "starting_structure": "a calculated one from the Alexandria database"}, "values": {"plasma_frequency_eV": 1.48, "rms_fermi_velocity_1e5_m_per_s": 2.24, "resistivity_times_mean_free_path_1e-16_ohm_m2": 54.4, "lowest_plasma_frequency_eV": 0.41, "highest_plasma_frequency_eV": 1.79, "resistivity_times_mean_free_path_along_best_axis_1e-16_ohm_m2": 37.3, "resistivity_times_mean_free_path_along_worst_axis_1e-16_ohm_m2": 674}, "ground_state": {"method": "r²SCAN+rVV10", "program": "dft", "energy_above_hull_meV_per_atom": 83, "magnetic_order": "none"}, "notes_on_the_results": {"notes": ["The plasma frequency is 1.79 eV in the ab plane and 0.41 along c, with a root mean square of 1.48. On their own k-mesh, these sums have 0.47 states per eV and atom at the Fermi level.", "The resistivity times λ is 37.3 × 10⁻¹⁶ Ω m² in the ab plane and 674 along c, with a harmonic mean of 54.4."]}, "run_times": {"this_property": ["r²SCAN+rVV10 single point with band energies, 7 runs (11 atoms, 144 k-points): from 8 s (bands at 35 k-points) to 42 s (bands at 456 k-points) on 16 vCPUs (AMD EPYC), summing to 2.9 min.", "BoltzTraP2, band interpolation and Boltzmann transport, 4 runs (11 atoms, 5 bands): from 3 s (35 irreducible k-points) to 3 s (456 irreducible k-points) on 4 vCPUs (AMD EPYC), summing to 12 s.", "Together these used 48 vCPU-minutes."]}}